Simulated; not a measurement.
{"formula": "Cr2V2OF6", "space_group": "Fd-3m", "property": "orbital make-up of the electronic states", "method": {"name": "r²SCAN+U (U = 1 eV on Cr and 1 eV on V), with Löwdin's projections of the states", "program": "our DFT code", "known_error": "In our tests on eleven compounds of Cr to Ni, VASP's U, which acts on other orbitals than our DFT code's, gave the d states 1 to 9 points more of the valence edge, in one made the lowest empty state another band's, and moved the d states' centre up by up to 0.4 eV and the anion's p down by up to 0.6 in the five where those were compared, while another choice of orbitals often changes a share by 10 to 60% of itself."}, "notes": ["Our DFT code projects the states on free atoms' orbitals, made orthogonal by Löwdin's method, and our own script averages over energy, so counts and shares are approximate.", "A shell's centre is the mean energy of the middle 80% of its filled states, over all its element's atoms, and its marks are the means around their 10% and 90% points. Its count includes its share of the bonds, so a formally empty shell has one too.", "What a shell has below the lowest energy that is counted, as in the 2s bands of N, O and F, is left out, so its count can be short.", "Energies are from the valence-band top, and states are counted down to −12 eV. A shell may have gaps between its marks, so its centre is a mean and needn't be a level. Weight in a distant band can pull a mark far out, and the centre too.", "The U lowers the filled states of the shell that it acts on and raises the empty ones, so these figures depend on its size.", "The shares of the highest filled and the lowest empty state are means over any states that are degenerate with them. Those within 0.3 eV can differ, since a flatter band nearby can outweigh that state.", "The rest of the states lies in shells that aren't named, such as most elements' outer s, or in no orbital, as between the atoms. Most metals' empty p shells aren't projected on, so their neighbours' counts and shares take in part of that weight.", "The remaining notes are on the crystal's structure and ground state.", "In our tests on five chlorides and bromides, the gap in r²SCAN with a U was up to 1.5 eV too narrow. We have tested no fluoride, whose gap may be several eV too narrow.", "r²SCAN+U can choose the wrong magnetic order, or give one to a crystal that really has none."], "caution": "The crystal's structure or ground state is in some doubt; see the notes after the results.", "structure": {"origin_choice": 2, "cell": {"a": 10.138}, "sites": [["Cr", "16c", 0, 0, 0], ["V", "16d", 0.5, 0.5, 0.5], ["O", "8a", 0.125, 0.125, 0.125], ["F", "48f", 0.406, 0.125, 0.125]], "relaxed_in": "r²SCAN+U (U = 1 eV on Cr and 1 eV on V)", "starting_structure": "a calculated one from the Open Quantum Materials Database"}, "values": {"filled_shells": {"Cr 3d": {"electrons_per_atom": 4.4, "centre_eV": -1.64, "lower_mark_eV": -5.0, "upper_mark_eV": -0.8}, "V 3d": {"electrons_per_atom": 3.4, "centre_eV": -1.16, "lower_mark_eV": -7.5, "upper_mark_eV": -0.1}, "O 2p": {"electrons_per_atom": 5.1, "centre_eV": -3.68, "lower_mark_eV": -4.6, "upper_mark_eV": -2.5}, "F 2p": {"electrons_per_atom": 5.7, "centre_eV": -7.02, "lower_mark_eV": -8.2, "upper_mark_eV": -5.8}}, "shares_within_0.3_eV_of_the_valence_band_top_percent": {"V 3d": 87, "F 2p": 7, "Cr 3d": 3, "the rest": 2}, "shares_within_0.3_eV_of_the_conduction_band_bottom_percent": {"Cr 3d": 74, "V 3d": 4, "F 2p": 3, "O 2p": 2, "the rest": 17}, "shares_of_the_highest_filled_state_percent": {"V 3d": 92, "F 2p": 4, "Cr 3d": 1, "the rest": 2}, "shares_of_the_lowest_empty_state_percent": {"Cr 3d": 69, "V 3d": 6, "F 2p": 2, "the rest": 23}, "other_spins_edge_below_the_valence_band_top_eV": 0.33, "other_spins_edge_above_the_conduction_band_bottom_eV": 1.29, "top_and_bottom_have_opposite_spins": false}, "ground_state": {"method": "r²SCAN+U", "program": "our DFT code", "energy_above_hull_meV_per_atom": 169, "magnetic_order": "ferrimagnetic"}, "notes_on_the_results": {"notes": ["The remaining notes are on the crystal's structure and ground state.", "The lowest calculated mixture of competing phases rests on the fitted energy of Cr, with which that metal's compounds are usually off by 0.1 eV for each of its atoms, and seldom by over 0.3. Alloys and other metal-rich compounds of Cr are left out in r²SCAN+U, and one of them might lower the mixture.", "In its magnetic order, a distortion strains the crystal by up to 0.5% and shifts atoms by up to 0.01 Å, which is averaged out in the structure that is given.", "The electrons with a U may settle in several states, and this is the lowest that a search found in this cell."]}, "run_times": {"this_property": ["Our DFT code, r²SCAN+U single point with density of states (22 atoms, 5×5×5 k-mesh, 10×10×10 k-mesh for the density of states, spin-polarised): 56 s on 16 vCPUs (AMD EPYC)."]}}